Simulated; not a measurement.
{"formula": "PbCdOF2", "space_group": "Cmcm", "property": "band gap", "method": {"name": "HSE06, without phonons or spin–orbit coupling, but for the values that name the coupling", "program": "dft", "known_error": "In our tests on 150 semiconductors to which it gave 1 to 4 eV, HSE06 missed the measured gap by 0.3 eV on average, and was up to about 1 eV too narrow in ionic ones."}, "notes": ["The change that spin–orbit coupling makes to the gap is from HSE06 made self-consistent with it.", "In our tests on five halides of Tl or Pb, HSE06's gap with the coupling was 0.4 to 1.0 eV narrower than the measured one.", "Coordinates of k are in the reciprocal axes of the conventional cell."], "structure": {"cell": {"a": 3.593, "b": 10.961, "c": 7.83}, "sites": [["Pb", "4c", 0, 0.2793, 0.25], ["Cd", "4a", 0, 0, 0], ["O", "4c", 0, 0.9145, 0.25], ["F", "8f", 0, 0.3643, 0.5403]], "relaxed_in": "r²SCAN+rVV10", "starting_structure": "a calculated one from the Alexandria database"}, "values": {"band_gap_eV": 3.17, "gap_type": "direct", "valence_top_at": "zone-boundary point k = (0, 1, 0)", "conduction_bottom_at": "zone-boundary point k = (0, 1, 0)", "least_direct_gap_eV": 3.17, "band_gap_with_spin_orbit_eV": 3.06, "least_direct_gap_with_spin_orbit_eV": 3.06}, "ground_state": {"method": "r²SCAN+rVV10", "program": "dft", "energy_above_hull_meV_per_atom": 14, "band_gap_eV": 2.36, "band_gap_with_spin_orbit_eV": 2.27, "magnetic_order": "none"}, "run_times": {"this_property": ["HSE06 single point with band energies, 2 runs (10 atoms): 9 s (81 k-points, bands at 2 k-points) and 13 s (45 k-points, bands at 1 k-point) on 16 vCPUs.", "HSE06+SOC single point with band energies (10 atoms, 45 k-points, bands at 1 k-point): 80 s on 16 vCPUs (Intel Xeon).", "Together these used 27 vCPU-minutes."]}}